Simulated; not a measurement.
{"formula": "Ba11Sb10", "space_group": "Immm", "property": "plasma frequency and Fermi velocity", "method": {"name": "r²SCAN+rVV10", "program": "The DFT code and BoltzTraP2 26.3.1", "known_error": "In our tests on 28 metals, its plasma frequencies missed the measured ones by 13% in the median and were mostly too high, most of all in the magnets Fe and FeSn, at 1.7 and 2.6 times the measured."}, "notes": ["BoltzTraP2 interpolated the bands from 162 irreducible k-points. The sums over the Fermi surface are at 300 K, without spin–orbit coupling. The plasma frequency is Drude's, unscreened. All electrons are taken to have one mean free path λ, which isn't calculated. Correlations that make electrons heavier are left out."], "caution": "Some of these results are doubtful; see the notes after them.", "values": {"plasma_frequency_eV": 0.42, "rms_fermi_velocity_1e5_m_per_s": 2.72, "resistivity_times_mean_free_path_1e-16_ohm_m2": 932, "lowest_plasma_frequency_eV": 0.35, "highest_plasma_frequency_eV": 0.52, "resistivity_times_mean_free_path_along_best_axis_1e-16_ohm_m2": 920, "resistivity_times_mean_free_path_along_worst_axis_1e-16_ohm_m2": 954}, "structure": {"cell": {"a": 12.705, "b": 13.221, "c": 19.621}, "sites": [["Ba", "4i", 0, 0, 0.3513], ["Ba", "8l", 0, 0.2523, 0.1863], ["Ba", "8l", 0, 0.3225, 0.3892], ["Ba", "8m", 0.2499, 0, 0.196], ["Ba", "8m", 0.3269, 0, 0.4009], ["Ba", "8n", 0.1745, 0.1642, 0], ["Sb", "4e", 0.3861, 0, 0], ["Sb", "4g", 0, 0.348, 0], ["Sb", "4i", 0, 0, 0.1142], ["Sb", "4j", 0.5, 0, 0.2557], ["Sb", "8n", 0.3908, 0.3696, 0], ["Sb", "16o", 0.2142, 0.2111, 0.3152]], "relaxed_in": "r²SCAN+rVV10", "starting_structure": "a measured one from the Crystallography Open Database"}, "ground_state": {"method": "r²SCAN+rVV10", "program": "dft", "energy_above_hull_meV_per_atom": 0, "magnetic_order": "none"}, "notes_on_the_results": {"notes": ["The plasma frequency is 0.52 eV along c, 0.35 along a and 0.35 along b, with a root mean square of 0.42. On their own k-mesh, these sums have 0.035 states per eV and atom at the Fermi level.", "The resistivity times λ is 920 × 10⁻¹⁶ Ω m² along b, 922 along c and 954 along a, with a harmonic mean of 932.", "In this method it has few carriers, whose number rests on a slight overlap of the bands, so these figures are only rough.", "The remaining notes are on the crystal's structure and ground state.", "The ground state's bands, in r²SCAN+rVV10, touch or overlap only slightly, and that functional can close a real gap."]}, "run_times": {"this_property": ["r²SCAN+rVV10 single point with band energies, 7 runs (42 atoms, 16 k-points): from 27 s (bands at 13 k-points) to 6.4 min (bands at 320 k-points) on 16 vCPUs (AMD EPYC), summing to 25 min.", "BoltzTraP2, band interpolation and Boltzmann transport, 4 runs (42 atoms, 4 bands): from 2 s (13 irreducible k-points) to 2 s (162 irreducible k-points) on 4 vCPUs (AMD EPYC), summing to 8 s.", "Together these used 6.6 vCPU-hours."]}}